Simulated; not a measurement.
{"step": "HCOOH* → CHOH* + O*", "covered_by": "(Cp)*, 2 in the cell, or 1.3 a nm²", "abbreviations": {"Cp": "cyclopentadienyl, C5H5"}, "face": "Rh(111)", "about": "Part of a network of reactions for the thermal atomic layer deposition of Rh on itself. The slab was cut from the crystal at rev-vdW-DF2's lattice (a = 3.811 Å), and is 6.6 Å thick, with its lowest 50% of atoms held. In rev-vdW-DF2's tests of this slab with Cl, CO and an adatom, a finer k-mesh than the energies' moved an energy of adsorption by up to 0.01 eV (0.6%), a wider cell (where the site was the same) by 0.04 eV (2.1%), and more held layers by 0.06 eV (3.0%), where the percentages are of those energies' mean size. The clean slab has no moment in rev-vdW-DF2, but r²SCAN+rVV10 has a magnetic state that is 3 meV an atom lower, which isn't used.", "method": "Plane-wave PAW DFT in our DFT code. rev-vdW-DF2 made the structures and vibrations, from starts that learned potentials proposed, and r²SCAN+rVV10, optB88-vdW and RPBE are single points on those structures. optB88-vdW is close kin to rev-vdW-DF2, so their agreement shows little. RPBE has no dispersion, so it binds large fragments too weakly, to the slab and to each other. A star marks what is adsorbed. Energies are electronic, with no zero-point energy unless they say so. PET-MAD ran with D3 dispersion. The slab is Rh100, with its lowest 50 atoms held, in a cell of 1.57 nm² by 22.5 Å, with a dipole correction. Its k-mesh is 2×2 shifted for structures and 3×3 for energies, which are extrapolated from a Gaussian smearing of 0.2 eV. Each energy had a search for lower electronic states. rev-vdW-DF2's also tested for a magnet, and the other methods have spin only where it found one. In a bond or a structure the slab's atoms are marked (s) and the layer's (l), and z is from the slab's highest atom under the layer alone. Atoms count as bonded within 1.22 times the sum of their covalent radii plus 0.1 Å, and hollows of different stacking aren't told apart. Wavenumbers are with the slab held still, so by the reduced mass the stretch of a bond to one of its atoms is too low, by up to about half where that atom is much the lighter. The layer is held still too, so the stretch of a heavy atom's bond to one of its light atoms can be several times too low. The layer's copies are spectators, and whatever the equation names is added to them. Every structure has that same count, which stay whole on the slab but are arranged anew, and its energy is taken against the layer alone, as its own search arranged it, which needn't be the lowest way. What is added can squeeze the spectators into the rest of a small cell, which can cost more than on a wide face at this coverage. Only a metal atom that is added, bare or in a complex, may bond to spectators, and not if one of its ligands is their like. Any other bond to one counts as another species, and so as another step. Whether such a layer would form, or last at a process's temperature, isn't tested here. Each reactant and product is at its lowest found, in a cell of its own with the whole layer.", "the_layer_alone_in_rev-vdW-DF2": {"copies_by_their_bonds": {"C to 1 Rh (×5)": 2}}, "search": "The learned potential PET-MAD began 18 scans and 40 guesses with the bonds half made, tried tops in 64 further arrangements of the spectators, and refined the lowest. DFT tried 3 of its lowest paths, and a lower one may exist. Moves between sites, of the spectators too, are taken to be faster than the step.", "known_errors": ["Against 15 barriers of small molecules on Ru, Rh, Ir and NiAl, derived from measurements (three are those of functionals that match molecular beams, one of them RPBE), the mean absolute error was 0.41 eV (46% of the mean size) in rev-vdW-DF2, 0.50 (55%) in r²SCAN+rVV10, 0.35 (39%) in optB88-vdW and 0.16 (18%) in RPBE. On average rev-vdW-DF2 put the 7 from the gas 0.56 eV (77%) too low, the 5 splittings on the surface 0.29 eV (31%) too low and the 3 recombinations 0.28 eV (22%) too high. In rev-vdW-DF2, 29 differences between them of over 0.2 eV (0.87 on average) were 58% off, and 86% had the right sign. So rev-vdW-DF2 missed our pass mark (0.2 eV and 25%, with differences under 50% off and 85% right in sign). RPBE met it. Trends between faces are barely tested. No measured case had a halogen, a precursor or a large ligand, or was on Mo or a silicide.", "That check is of clean faces. Among spectators only two values were checked, water's binding among O on Ru and CO's barrier to burning among O on Rh (with 0.44 of a layer, against the measured 0.5), and the mean absolute error was 0.18 eV (20% of the mean size) in rev-vdW-DF2, 0.33 (37%) in r²SCAN+rVV10, 0.18 (21%) in optB88-vdW and 0.27 (30%) in RPBE. These are too few for a pass.", "A lower arrangement may exist. A fragment that is no step's reactant has seldom had such a start.", "Of 161 random states and tops on covered faces, a search twice as long from another seed found one lower by over 0.1 eV for 29 (18%), by 1.12 eV at most, and only a higher one for 25. It found one for 1 of the 2 that had none.", "In 14 random cases with no spin in the narrower cells, VASP's r²SCAN+rVV10 gave the saddles' heights over their two ends within 0.008 eV of this program's on average (1.0% of their mean size), and 0.04 eV at worst."], "outcome": "The top is a saddle that was converged on DFT's forces, with a negative curvature along its mode. DFT relaxations from its two sides gave the structures before and after it. Those could stop at 0.05 eV/Å, so either may be a shelf and no true minimum.", "top_above_the_reactants_eV": {"covered": {"rev-vdW-DF2": 0.93, "r²SCAN+rVV10": 0.94, "optB88-vdW": 0.94, "RPBE": 1.24, "range": "0.31 eV, 31% of their mean size (0.01 eV without RPBE)"}, "clean": {"rev-vdW-DF2": 1.03, "r²SCAN+rVV10": 1.04, "optB88-vdW": 1.04, "RPBE": 1.3}}, "top_above_the_free_molecule_eV": {"covered": {"rev-vdW-DF2": 0.24, "r²SCAN+rVV10": 0.07, "optB88-vdW": 0.2, "RPBE": 1.21, "range": "1.14 eV, 265% of their mean size (0.17 eV without RPBE)", "signs": "agree"}, "clean": {"rev-vdW-DF2": 0.29, "r²SCAN+rVV10": 0.11, "optB88-vdW": 0.27, "RPBE": 1.21}}, "top_above_the_products_eV": {"covered": {"rev-vdW-DF2": 0.79, "r²SCAN+rVV10": 0.87, "optB88-vdW": 0.77, "RPBE": 0.77, "range": "0.10 eV, 12% of their mean size (0.10 eV without RPBE)"}, "clean": {"rev-vdW-DF2": 0.84, "r²SCAN+rVV10": 0.92, "optB88-vdW": 0.81, "RPBE": 0.82}}, "reaction_energy_eV": {"covered": {"rev-vdW-DF2": 0.13, "r²SCAN+rVV10": 0.07, "optB88-vdW": 0.17, "RPBE": 0.47, "range": "0.40 eV, 190% of their mean size (0.10 eV without RPBE)", "signs": "agree"}, "clean": {"rev-vdW-DF2": 0.19, "r²SCAN+rVV10": 0.12, "optB88-vdW": 0.23, "RPBE": 0.47}}, "rise_of_the_top_from_the_clean_face_eV": {"rev-vdW-DF2": -0.05, "r²SCAN+rVV10": -0.03, "optB88-vdW": -0.07, "RPBE": 0.01, "range": "0.08 eV, of values near zero (0.04 eV without RPBE)", "signs": "too near zero to tell"}, "rates": {"about": "By transition-state theory, at kT/h over the highest in free energy of the top and the two sides, with no tunnelling, diffusion or count of equivalent paths. Where two fragments meet, a constant is per site, and is to be multiplied by both coverages. The adsorbate's atoms vibrate harmonically on a rigid slab, with imaginary modes and those under 50 cm⁻¹ raised to that, which understates the entropy of what is loosely bound. They leave out the layer's own vibrations and the entropy of its arrangements.", "°C": [200, 300, 400], "forward": {"rev-vdW-DF2_zero_point_change_to_the_top_eV": -0.04, "rev-vdW-DF2_prefactor_over_the_top_at_300_°C_per_s": "6.1e+11", "log10_rate_constant_per_s": {"rev-vdW-DF2": [2.3, 4.0, 5.2], "r²SCAN+rVV10": [2.1, 3.8, 5.0], "optB88-vdW": [2.2, 3.9, 5.1], "RPBE": [-1.0, 1.2, 2.8], "range": [3.3, 2.8, 2.4], "range_without_RPBE": [0.2, 0.2, 0.2]}}, "backward": {"rev-vdW-DF2_zero_point_change_to_the_top_eV": 0.01, "rev-vdW-DF2_prefactor_over_the_top_at_300_°C_per_s": "5.9e+12", "log10_rate_constant_per_s": {"rev-vdW-DF2": [4.2, 5.7, 6.7], "r²SCAN+rVV10": [3.3, 5.0, 6.1], "optB88-vdW": [4.5, 5.9, 6.9], "RPBE": [4.4, 5.9, 6.9], "range": [1.2, 0.9, 0.8], "range_without_RPBE": [1.2, 0.9, 0.8]}}, "from_the_gas": {"about": "Of an ideal gas that is trapped at every collision, and then either leaves or takes this step, on 15 sites a nm². It assumes a free way to where the path begins, which may be a ready hole in the layer, so the real chance may be orders of magnitude lower.", "collisions_per_site_and_s_at_10_Pa": [12000.0, 11000.0, 10000.0], "log10_chance_per_collision_if_the_way_in_is_free": {"rev-vdW-DF2": [-7.1, -6.6, -6.2], "r²SCAN+rVV10": [-5.3, -5.1, -4.9], "optB88-vdW": [-6.7, -6.2, -5.9], "RPBE": [-17.4, -15.1, -13.4], "range": [12.1, 10.0, 8.5], "range_without_RPBE": [1.8, 1.5, 1.3]}}}, "in_rev-vdW-DF2": {"apart": {"HCOOH*": "O to 1 Rh", "CHOH*": "C to 2 Rh", "O*": "O to 3 Rh"}, "along_the_path": {"before": {"eV_against_the_top_on_the_structures_mesh": -0.67, "parting_O1–C2_Å": 1.38, "bonded": "O to 2 Rh; C to 1 Rh"}, "top": {"eV_against_the_top_on_the_structures_mesh": 0.0, "parting_O1–C2_Å": 2.02, "bonded": "O to 2 Rh; C to 1 Rh"}, "after": {"eV_against_the_top_on_the_structures_mesh": -0.68, "parting_O1–C2_Å": 3.21, "bonded": "O to 3 Rh; C to 1 Rh"}}, "at_the_top": {"bonds_to_the_slab_Å": {"O1–Rh(s)": [2.01, 2.01], "C2–Rh(s)": [1.95]}, "own_bonds_Å": {"C2–H3": 1.1, "C2–O4": 1.32, "O4–H5": 0.99}, "bader_charge_e": -0.6, "bader_charges_e": {"O1": -0.76, "C2": 0.64, "H3": 0.08, "O4": -1.09, "H5": 0.54}, "work_function_eV": {"the_layer_alone": 4.38, "with_it": 4.42}, "wavenumbers_cm-1": "372i 94 121 247 286 364 466 529 584 927 1145 1217 1344 3007 3232", "to_the_nearest_spectators_Å": ["O1–H(l) 3.40", "O1–C(l) 3.87"], "structure_Å": "O1 0.00 0.00 1.38; C2 -1.71 -0.97 1.87; H3 -1.11 -1.70 2.44; O4 -2.35 -0.16 2.69; H5 -2.94 0.43 2.15; Rh(s) 0.52 -1.24 -0.12; Rh(s) -0.82 1.08 -0.10; Rh(s) -2.18 -1.26 -0.01; H(l) 3.23 0.02 2.45; C(l) 1.01 3.70 1.94"}}, "notes": ["Some of the clean face's values are from a cell of another width."], "doubts": ["The barrier to getting through the layer from the gas has no estimate here, and may be what limits this step.", "Some of these results are doubtful; see the notes after them."], "notes_on_the_results": {"doubts": ["In rev-vdW-DF2 1 of 5 starts of HCOOH* on the clean face didn't stay as they were. The lowest of those became COOH* + H*, 0.43 eV below the given state, which may be short-lived."]}, "run_times": ["a search for a fragment's layers with the learned potential PET-MAD (160 atoms): 1,438 s on 16 vCPUs (AMD EPYC).", "anneals by molecular dynamics, and relaxations with a learned potential, and not DFT (120 atoms): 133 s on one shared H100.", "relaxations with a learned potential, and not DFT (120 atoms): 1 s on one shared H100.", "rev-vdW-DF2 relaxation of a slab in our DFT code, 4 runs (120 atoms): 124 to 197 s each on 16 vCPUs (AMD EPYC).", "rev-vdW-DF2 single point on a slab in our DFT code, with a search for lower electronic states, 4 runs (120 to 125 atoms): 63 to 3,073 s each on 16 vCPUs (AMD EPYC, Intel Xeon).", "a search for a fragment's poses with the learned potential PET-MAD (105 atoms): 525 s on 16 vCPUs (AMD EPYC).", "a search for a step's saddles with the learned potential PET-MAD, 2 runs (105 to 125 atoms): 1,933 to 2,223 s each on 16 vCPUs (Intel Xeon).", "a search for a fragment's poses among spectators with the learned potential PET-MAD (125 atoms): 620 s on 16 vCPUs (AMD EPYC).", "rev-vdW-DF2 search for a saddle and its ends in our DFT code, with the learned potential PET-MAD choosing the steps (125 atoms): 1,768 s on 16 vCPUs (Intel Xeon).", "r²SCAN+rVV10 single point on a slab in our DFT code, with a search for lower electronic states, 2 runs (120 to 125 atoms): 307 to 813 s each on 16 vCPUs (AMD EPYC, Intel Xeon).", "optB88-vdW single point on a slab in our DFT code, with a search for lower electronic states, 2 runs (120 to 125 atoms): 109 to 145 s each on 16 vCPUs (AMD EPYC).", "RPBE single point on a slab in our DFT code, with a search for lower electronic states, 2 runs (120 to 125 atoms): 152 to 204 s each on 16 vCPUs (Intel Xeon).", "rev-vdW-DF2 force constants of an adsorbate by finite differences in our DFT code (125 atoms): 1,203 s on 16 vCPUs (Intel Xeon)."]}